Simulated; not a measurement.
{"formula": "MgSn(BO3)2", "space_group": "R-3", "property": "relaxed structure and formation energy", "method": {"name": "r²SCAN", "program": "dft", "known_error": "On oxides and halides in our tests, it missed measured formation enthalpies by 0.07 eV per atom and volumes by 1% on average. Its competing phases and elements may have used any of our builds. Put on one zero, their energies agreed within 0.13 meV per atom in nine of ten, but about one magnetic run in fifty ended in another state."}, "notes": ["A learned potential took the relaxation's first steps, and DFT finished it. No distortion of lower symmetry was looked for, except any that an order of spins or orbitals brings, so the crystal may be unstable against one.", "The values with spin–orbit coupling rest on a further run, with no atom moved. All the others leave it out.", "The hull is built from a list of measured and predicted phases of these elements, in the same method. Most of those were relaxed by a learned potential and then loosely by DFT, which in a few left the potential's cell as it was.", "Our list of phases has no other structure of this formula, so none was compared.", "The gap in r²SCAN is typically 20 to 30% too narrow, by our tests."], "structure": {"cell": {"a": 4.715, "c": 14.937}, "sites": [["Mg", "3a", 0, 0, 0], ["Sn", "3b", 0, 0, 0.5], ["B", "6c", 0, 0, 0.248], ["O", "18f", 0.0024, 0.2932, 0.2485]], "relaxed_in": "r²SCAN", "before_relaxation": {"source": "a calculated one from the Materials Project", "space_group": "R-3", "cell": {"a": 4.769, "c": 15.167}, "sites": [["Mg", "3a", 0, 0, 0], ["Sn", "3b", 0, 0, 0.5], ["B", "6c", 0, 0, 0.2476], ["O", "18f", 0.0017, 0.2916, 0.2484]]}}, "values": {"formation_energy_eV_per_atom": -2.515, "energy_above_hull_meV_per_atom": 0, "cohesive_energy_eV_per_atom": 5.95, "band_gap_eV": 4.68, "gap_is_direct": false, "least_direct_gap_eV": 4.77, "density_g_per_cm3": 4.51, "volume_Å3_per_atom": 9.59, "magnetic_order": "none", "formation_energy_with_spin_orbit_eV_per_atom": -2.513, "band_gap_with_spin_orbit_eV": 4.68, "least_direct_gap_with_spin_orbit_eV": 4.77, "dimensions_of_bonding": 3, "is_polar": false, "nearest_neighbours_Å": {"B–O": 1.38, "Sn–O": 2.07, "Mg–O": 2.11}, "neighbours": {"Mg": "6 O at 2.11 Å [MgO₆ octahedron]", "Sn": "6 O at 2.07 Å [SnO₆ octahedron]", "B": "3 O at 1.38 Å", "O": "1 B at 1.38 Å, 1 Sn at 2.07 Å and 1 Mg at 2.11 Å"}, "shortest_distances_of_other_pairs_Å": {"Mg–Sn": 3.69}, "lowest_mixture_of_other_formulas": [{"formula": "MgB4O7", "space_group": "Pbca", "share_of_atoms": 0.4, "formation_energy_eV_per_atom": -2.694, "structure_is_from": "the Materials Project"}, {"formula": "SnO2", "space_group": "P4_2/mnm", "share_of_atoms": 0.3, "formation_energy_eV_per_atom": -1.869, "structure_is_from": "the Materials Project"}, {"formula": "Mg2B2O5", "space_group": "P2_1/c", "share_of_atoms": 0.3, "formation_energy_eV_per_atom": -2.85, "structure_is_from": "the Materials Project"}], "energy_above_that_mixture_meV_per_atom": -22}, "measured": ["Measured: volume 9.55 Å³/atom (diffraction)."], "notes_on_the_results": {"notes": ["Through its 6 O, Mg shares corners with 6 Sn and 6 B. Through its 6 O, Sn shares corners with 6 Mg and 6 B. Through its 3 O, B shares corners with 3 Mg and 3 Sn.", "The formation energy is relative to hcp Mg, grey Sn, α-rhombohedral B and O₂ molecules.", "The relaxed crystal is itself among the listed phases, one from the Materials Project, and the Materials Project or the COD lists a sample in its space group.", "No moments survive from a start with parallel spins.", "The band gap is indirect, from a point near k = (0.33, 0.24, 0.02) to Γ. The least direct gap lies at Γ. Here k is in the reciprocal axes of the conventional cell."]}, "run_times": {"relaxation_and_ground_state": ["r²SCAN single point, 3 runs (10 atoms): from 6 s (81 k-points) to 11 s (100 k-points, spin-polarised) on 4 vCPUs (Intel Xeon), summing to 26 s.", "r²SCAN relaxation (10 atoms, 100 k-points, 5 steps): 4 s on 4 vCPUs (AMD EPYC 9R45).", "r²SCAN single point with band energies (10 atoms, 100 k-points, bands at 139 k-points): 3 s on 16 vCPUs (AMD EPYC).", "r²SCAN single point with band energies, 2 runs (10 atoms, 100 k-points): 5 s (bands at 19 k-points) and 7 s (bands at 22 k-points) on 4 vCPUs (Intel Xeon).", "r²SCAN+SOC single point with band energies (10 atoms, 81 k-points, bands at 10 k-points): 11 s on 4 vCPUs (Intel Xeon).", "Together these used 4.3 vCPU-minutes."]}}